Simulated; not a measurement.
{"formula": "MgZn11Ga", "space_group": "C2/m", "property": "Bader charges", "method": {"name": "r²SCAN, with Bader's analysis of the density", "program": "our DFT code", "known_error": "In our tests on over 100 crystals, our DFT code's and VASP's mean charges of an element differed by 0.01 e in the median, and by about 0.3 e at most, in perchlorates, where our DFT code's match a calculation with all the electrons."}, "notes": ["Sites are numbered by element in the order of the structure's list, and are given only where an element's atoms differ by 0.05 e or more.", "A Bader charge is not an oxidation state: in a salt it's usually smaller, and in an alloy it also counts how the atoms share the space.", "Our own script averages the atoms' charges, and gives any maximum of the density on a bond between two like atoms of a non-metal or metalloid to those atoms.", "Electrons between the atoms, as in an electride, count as an atom's unless the density has a maximum there."], "structure": {"cell": {"a": 5.189, "b": 12.301, "c": 6.704, "beta": 112.18}, "sites": [["Mg", "2a", 0, 0, 0], ["Zn", "2c", 0, 0, 0.5], ["Zn", "4e", 0.25, 0.25, 0], ["Zn", "8j", 0.1119, 0.3908, 0.2157], ["Zn", "8j", 0.1628, 0.1778, 0.3513], ["Ga", "2d", 0, 0.5, 0.5]], "relaxed_in": "r²SCAN", "starting_structure": "a calculated one from the Alexandria database"}, "values": {"mean_charges_e": {"Mg": 1.62, "Zn": -0.12, "Ga": -0.26}, "charges_of_unlike_sites_e": {"Zn1": -0.13, "Zn2": -0.14, "Zn3": -0.16, "Zn4": -0.07}, "mean_basin_volumes_Å3": {"Mg": 7.2, "Zn": 15.8, "Ga": 17.1}}, "ground_state": {"method": "r²SCAN", "program": "our DFT code", "energy_above_hull_meV_per_atom": 61, "magnetic_order": "none"}, "run_times": {"this_property": ["Our DFT code, r²SCAN single point with Bader charges (13 atoms, 450 k-points): 24 s on 16 vCPUs (AMD EPYC)."]}}